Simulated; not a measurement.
{"formula": "LiYbP4O12", "space_group": "C2/c", "property": "a calculation that gave no result", "of": {"calculation": "harmonic phonons", "settings": {"functional": "r2SCAN", "listed": true}}, "method": {"name": "harmonic phonons, for the crystal as relaxed in r²SCAN", "program": "dft"}, "notes": ["The remaining notes are on the crystal's structure and ground state.", "r²SCAN binds trivalent Yb too weakly, by about 0.6 eV for each Yb atom beyond its usual error, and divalent YbCl₂ by 0.4, in our tests against measurement. It also puts Yb's filled 4f levels too high, which narrows the gap of a compound of divalent Yb or closes it.", "Beside the open 4f shell of trivalent Ce, Eu or Yb, the gap in r²SCAN usually opens at the 4f levels, and was 4 to 8 times too narrow in our tests on five oxides.", "With spin–orbit coupling a gap in r²SCAN is usually too narrow, so it needn't be nearer the real one than the gap without.", "r²SCAN can choose the wrong magnetic order, or give one to a crystal that really has none."], "caution": "The crystal's structure or ground state is in some doubt; see the notes after the results.", "structure": {"cell": {"a": 16.169, "b": 7.014, "c": 9.499, "beta": 125.98}, "sites": [["Li", "4e", 0, 0.2067, 0.25], ["Yb", "4e", 0, 0.702, 0.25], ["P", "8f", 0.1365, 0.0528, 0.1573], ["P", "8f", 0.1454, 0.3496, 0.5969], ["O", "8f", 0.0642, 0.0039, 0.2018], ["O", "8f", 0.0693, 0.4178, 0.4156], ["O", "8f", 0.1122, 0.2172, 0.0398], ["O", "8f", 0.1269, 0.3807, 0.7311], ["O", "8f", 0.1557, 0.1254, 0.5765], ["O", "8f", 0.2451, 0.0783, 0.3406]], "relaxed_in": "r²SCAN", "starting_structure": "a measured one from the Crystallography Open Database"}, "ground_state": {"method": "r²SCAN", "program": "dft", "energy_above_hull_meV_per_atom": 0, "magnetic_order": "ferromagnetic", "kind_of_order_is_decided_in_this_method": false}, "notes_on_the_results": {"notes": ["It was stopped before it finished.", "The remaining notes are on the crystal's structure and ground state.", "The magnetic order is undecided, since the lowest states are too close to rank with confidence."]}, "run_times": {"this_calculation": ["r²SCAN single point, 56 runs (36 atoms, 64 k-points, spin-polarised): 6.8 to 51 min each on 16 vCPUs, summing to 21 h.", "r²SCAN single point (72 atoms, 32 k-points, spin-polarised): 27 min on 32 vCPUs (AMD EPYC).", "r²SCAN single point, with its SCF unconverged, 374 runs (spin-polarised): from 8.3 min (36 atoms, 64 k-points) to 1.8 h (72 atoms, 32 k-points) on 16 vCPUs, summing to 232 h.", "PBEsol+U single point (36 atoms, 24 k-points, spin-polarised): 2.1 min on 4 vCPUs (Intel Xeon).", "PBEsol+U search for the lowest filling of the orbitals (36 atoms, 8 k-points, spin-polarised, light settings): 8.6 min on 4 vCPUs (Intel Xeon).", "Together these used 4057 vCPU-hours."]}}